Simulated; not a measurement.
{"property": "core-level binding energies and their shifts (XPS)", "surface": "bare Mo(110)", "species": "HF (hydrogen fluoride), after a reaction on the surface. It is split into F (bonded to the surface's Mo) and H (bonded to the surface's Mo). Within the adsorbate 1 F–H bond opened.", "structure_from": "r²SCAN+rVV10 in our DFT code relaxed it, after a search with a learned potential. That search was for the whole adsorbate and met this product on the way, so other products may lie lower, and the barrier to it wasn't calculated. In that functional it lies at -2.27 eV from the clean slab and the free adsorbate.", "series": ["Core levels of the products of the adsorption of the hydrides of C, N, O and F on bare Mo(110), changing the element", "Core levels of the products of the adsorption of the hydrogen halides on bare Mo(110), changing the halogen", "Core levels of the products of the adsorption of fluorinating gases on bare Mo(110), changing the gas", "Core levels of the products of the adsorption of HF on the close-packed faces of bare metals, changing the metal", "Core levels of the products of the adsorption of HF on the metals, nitrides and oxides that meet in selective deposition, changing the surface"], "slab": "The slab was cut from the bulk crystal, with 4 atomic layers. The lowest 2 are held at the bulk's places. Here its cell has 64 Mo, F and H in all, on 1.12 nm², which makes 0.89 of the added species per nm².", "definition": "A binding energy is the energy that takes one electron out of that atom's core shell, with the other electrons relaxed and the nuclei held, as in the main line of an X-ray photoelectron spectrum (XPS). It counts from the Fermi level. For a shift from a gas, the clean face's work function is added. A shift is this line less the other, so that a positive one is a higher binding energy. Its initial-state part is the change in the depth of the shell's Kohn–Sham level without a hole, and its final-state part is the rest, which is negative where the hole is better screened. Satellites, multiplets and vibrations are left out.", "method": "Plane-wave PAW DFT in VASP 6.6.1, in r²SCAN, RPBE and PBEsol, all on that one structure, with a cutoff of 450 eV, real-space projectors, Gaussian smearing of 0.15 eV, a Γ-centred 3×3 mesh, and the Coulomb kernel cut off across the vacuum. The PAW files are Mo_sv, F and H. Each energy is the difference of two self-consistent total energies, with and without the hole (ΔSCF). The hole is spherical and has no spin, and the rest of the core is frozen. The runs have no spin. The electron goes to the Fermi level. Our own classical correction, for a charge and its mirror image with the calculated dipole, takes out the repulsion of the hole's periodic images. Charges are Bader's, from critic2, and count the hole's own. They're only a rough guide to a shift, since a hole makes its atom's basin swell, and the border between two atoms of one element moves easily. So a species' gain of Bader electrons overstates what the hole draws from the slab, most of all where its atom is bonded to the surface. A bond here is a distance within about 0.4 Å of the sum of two covalent radii.", "scale": "The calculation gives only differences, so each functional is made to match one measured line of each element, which no shift depends on: F 1s at 694.31 eV in HF gas (as given by Beach, 1985); Mo 3d5/2 at 227.9 eV from the Fermi level in molybdenum (as given by the X-Ray Data Booklet).", "known_errors": "Our lab check was on faces of metals, clean and with atoms or small molecules. r²SCAN missed 19 measured shifts of the substrate's own top atoms by 0.07 eV on average, or 20% of their mean size (RPBE by 0.06 eV and PBEsol by 0.06 eV), and by 0.1 at most, and had the right sign in 15 of the 15 of 0.2 eV or more. It missed 34 binding energies by 0.20 eV on average, or 0.05% (RPBE by 0.26 eV and PBEsol by 0.27 eV), and by 0.7 at most. In a change of those from one species or surface to another it missed by 0.29 eV, or 23% of the changes' mean size. That met our own marks. It had no case like this one, with such a species on this sort of substrate, so these values' errors may be larger. On the molecules by which we chose the PAW files, r²SCAN's shifts differed on average from those of all-electron PySCF, whose whole core relaxes, by 0.03 eV for F (3%; 8 molecules; 0.01 eV in the final-state part alone) and 0.17 eV for Mo (3%; 4 molecules; 0.04 eV in the final-state part alone). In tests on Al, Cu or Ru, a line moved by 0.02 eV on average and 0.07 at most with the holes twice as far apart, at the same coverage (6 holes, in PBEsol); by 0.01 eV on average and 0.02 at most with a finer k-mesh (6 holes, in PBEsol); by 0.04 eV on average and 0.14 at most with a cutoff of 600 eV and exact projectors (6 holes, in r²SCAN). At the top of a tall species the holes' distance moved one by 0.11 eV. No thicker slab of a metal was tested. No shift of a surface species from a free molecule was checked against measurements, and such a one also has the error of the face's vacuum level. The lines are for this coverage, and include the field of the species in the other cells. In three PBEsol tests outside metals, a quarter of the coverage moved a line by 0.14 to 0.37 eV, or 14 to 27% of the species' change to the vacuum level. A line also depends on its structure: bonds 0.02 Å shorter moved one molecule's Hf 4f by 0.22 eV.", "substrate": {"about": "Its own lines are of a hole in a supercell of 64 atoms of the bulk crystal, at the slab's calculated lattice. The scales' crystals have lattices of their own, so even a pure metal's line can differ a little from the one that sets its scale.", "binding_energy_eV": {"Mo 3d5/2": {"r²SCAN": 227.9, "RPBE": 227.9, "PBEsol": 227.9}}, "clean_face's_work_function_eV": {"r²SCAN": 4.63, "RPBE": 4.45, "PBEsol": 4.74}, "work_function_with_the_species_in_r²SCAN_eV": 4.65}, "lines": [{"line": "F 1s", "atom": "F1", "which_is": "F, bonded to 3 Mo of the surface", "atoms_like_it_with_itself": 1, "bond_lengths_ang": {"surface Mo": [2.14, 2.27, 2.3]}, "height_over_the_clean_face's_outermost_heavy_atom_ang": 1.5, "binding_energy_eV": {"r²SCAN": 684.64, "RPBE": 684.58, "PBEsol": 684.71}, "shifts": [{"from": "free HF's F bonded to H", "eV": {"r²SCAN": -5.04, "RPBE": -5.28, "PBEsol": -4.86}, "initial-state_part_in_r²SCAN_eV": 0.71, "final-state_part_in_r²SCAN_eV": -5.75}], "in_r²SCAN": {"bader_charge_without_and_with_the_hole_e": [-0.75, -0.09], "species'_gain_of_bader_electrons_with_the_hole": 0.34, "correction_for_the_hole's_images_already_included_eV": 0.0}}, {"line": "Mo 3d5/2", "atom": "Mo2", "which_is": "surface Mo bonded to H and 10 Mo, and to F of the species", "atoms_like_it_with_itself": 1, "bond_lengths_ang": {"H": [2.06], "Mo": "2.63 to 3.18", "species F": [2.14]}, "height_over_the_clean_face's_outermost_heavy_atom_ang": 0.0, "binding_energy_eV": {"r²SCAN": 227.93, "RPBE": 227.91, "PBEsol": 227.91}, "shifts": [{"from": "the substrate's own line", "eV": {"r²SCAN": 0.04, "RPBE": 0.01, "PBEsol": 0.01}, "initial-state_part_in_r²SCAN_eV": 0.19, "final-state_part_in_r²SCAN_eV": -0.15}], "in_r²SCAN": {"bader_charge_without_and_with_the_hole_e": [0.33, -0.1], "correction_for_the_hole's_images_already_included_eV": 0.0}}, {"line": "Mo 3d5/2", "atom": "Mo3", "which_is": "surface Mo bonded to H and 10 Mo", "atoms_like_it_with_itself": 2, "bond_lengths_ang": {"H": [1.91], "Mo": "2.66 to 3.14"}, "height_over_the_clean_face's_outermost_heavy_atom_ang": 0.0, "binding_energy_eV": {"r²SCAN": 227.76, "RPBE": 227.73, "PBEsol": 227.73}, "shifts": [{"from": "the substrate's own line", "eV": {"r²SCAN": -0.14, "RPBE": -0.16, "PBEsol": -0.17}, "initial-state_part_in_r²SCAN_eV": -0.05, "final-state_part_in_r²SCAN_eV": -0.09}], "in_r²SCAN": {"bader_charge_without_and_with_the_hole_e": [0.13, -0.32], "correction_for_the_hole's_images_already_included_eV": 0.0}}, {"line": "Mo 3d5/2", "atom": "Mo4", "which_is": "surface Mo bonded to 10 Mo, and to F of the species", "atoms_like_it_with_itself": 2, "bond_lengths_ang": {"Mo": "2.62 to 3.15", "species F": [2.3]}, "height_over_the_clean_face's_outermost_heavy_atom_ang": 0.0, "binding_energy_eV": {"r²SCAN": 227.8, "RPBE": 227.78, "PBEsol": 227.79}, "shifts": [{"from": "the substrate's own line", "eV": {"r²SCAN": -0.1, "RPBE": -0.12, "PBEsol": -0.11}, "initial-state_part_in_r²SCAN_eV": 0.1, "final-state_part_in_r²SCAN_eV": -0.2}], "in_r²SCAN": {"bader_charge_without_and_with_the_hole_e": [0.14, -0.27], "correction_for_the_hole's_images_already_included_eV": 0.0}}], "agreement_of_the_functionals": {"shifts_whose_sign_they_agree_on": 2, "shifts_whose_sign_they_disagree_on": 0, "other_shifts_within_0.1_eV_of_zero_in_one_or_more": 2, "their_mean_span": "0.12 eV, or 9% of the shifts' mean size"}, "clean_face's_top_atoms'_binding_energies_in_r²SCAN_eV": ["Mo bonded to 10 Mo, 0.0 Å deep: 227.71", "Mo bonded to 14 Mo, 2.1 Å deep: 228.03"], "structure": {"about": "In Å, with z along the outward normal. The atoms with lines are numbered, and the rest of the species and the slab's nearest atoms follow.", "cell_ang": [[10.891, 0.0, 0.0], [-3.63, 10.268, 0.0], [0.0, 0.0, 19.0]], "atoms": ["F1 0.00 0.00 0.00", "Mo2 1.29 -0.89 -1.45", "Mo3 2.13 -3.44 -1.49", "Mo4 -1.58 -0.82 -1.46", "H 0.83 -2.59 -0.37", "Mo 0.28 1.72 -1.46", "Mo -4.20 -0.86 -1.49", "Mo 3.92 -0.86 -1.50", "Mo -0.59 0.42 -3.61", "Mo 1.23 -4.71 -3.63", "Mo 3.04 -2.16 -3.64", "Mo 2.12 0.42 -3.62", "Mo 0.31 -2.14 -3.61", "Mo -2.42 -2.15 -3.63", "Mo 4.84 -3.43 -1.50", "Mo -2.49 1.76 -1.50", "Mo 3.04 -6.03 -1.50", "Mo -0.62 -3.44 -1.49", "Mo -3.32 0.42 -3.63", "Mo 3.95 -4.72 -3.63", "Mo 3.05 1.70 -1.51", "Mo -3.31 -3.43 -1.49", "Mo 0.32 -6.00 -1.50"]}, "run_times": ["the ground state of a slab in VASP, in PBEsol and then RPBE and then r²SCAN (66 atoms): 2,213 s on 16 vCPUs (AMD EPYC).", "a core hole of a slab in VASP, in PBEsol and then RPBE and then r²SCAN, 4 runs (66 atoms): 1,493 to 2,318 s each on 16 vCPUs (AMD EPYC)."]}